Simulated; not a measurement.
{"formula": "Hg4TeSeS2", "space_group": "I-42m", "property": "band gap", "method": {"name": "HSE06, without phonons or spin–orbit coupling, but for the values that name the coupling", "program": "dft", "known_error": "In our tests HSE06 closed several narrow gaps, of up to 0.3 eV, and an optical one of 0.75 eV. A zero can also be false where the real crystal has a lower symmetry."}, "notes": ["The calculation keeps the crystal's symmetry, so it could miss a gap that needs orbitals or charges to order, or atoms to pair."], "caution": "The crystal's structure or ground state is in some doubt; see the notes after the results.", "values": {"band_gap_eV": 0.0, "band_gap_with_spin_orbit_eV": 0.0}, "structure": {"cell": {"a": 6.117, "c": 12.222}, "sites": [["Hg", "8i", 0.2406, 0.2406, 0.3649], ["Te", "2a", 0, 0, 0], ["Se", "2b", 0, 0, 0.5], ["S", "4d", 0, 0.5, 0.25]], "relaxed_in": "r²SCAN+rVV10", "starting_structure": "a calculated one from the Alexandria database"}, "ground_state": {"method": "r²SCAN+rVV10", "program": "dft", "energy_above_hull_meV_per_atom": 45, "band_gap_eV": 0.0, "band_gap_with_spin_orbit_eV": 0.0, "magnetic_order": "none"}, "notes_on_the_results": {"notes": ["The bands touch, cross or nearly do, so any gap is under 0.05 eV.", "The band edges aren't followed once the gap has closed, so how far the bands overlap or have crossed is unknown.", "When HSE06 is made self-consistent with spin–orbit coupling, any gap is still under 0.05 eV.", "The remaining notes are on the crystal's structure and ground state.", "The ground state's bands, in r²SCAN+rVV10, touch or overlap only slightly, and that functional can close a real gap."]}, "run_times": {"this_property": ["HSE06 single point with band energies (8 atoms, 75 k-points, bands at 1 k-point): 46 s on 16 vCPUs (AMD EPYC).", "HSE06+SOC single point with band energies (8 atoms, 75 k-points, bands at 1 k-point): 4.3 min on 32 vCPUs (Intel Xeon).", "Together these used 2.5 vCPU-hours."]}}